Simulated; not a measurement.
{"material": "amorphous SiO₂/largely crystalline HfO₂ with an oxide layer of 75% Gd and 25% Zr", "family": "dipole layers between amorphous silica and largely crystalline hafnia", "design": {"dopant": "Zr", "codopant": "Gd", "share": 75}, "added_cations_1e14_per_cm2": {"Gd": 5.44, "Zr": 1.81}, "method": "Learned potentials made this structure. NEP89 quenched the two films, and PET-MAD relaxed them, and then, with every mass set to 25 u, melted the middle of the stack at 5000 K, held it at 3200 K for 4.5 ps, cooled it to 1400 K in 9 ps and then to 100 K, and relaxed it. r²SCAN in VASP at 420 eV (PAW, Γ point, dipole correction) then relaxed it for up to 12 steps, towards 0.12 eV/Å. Atoms tagged 0 stayed where the potentials put them, and those tagged 2 moved as one body. A threshold shift is the vacuum step of a blank, which is the same stack with a layer of HfO₂, less this stack's. The learned potential is poor for open 4f shells, so it melted Y in place of Gd, and only the DFT relaxation tells the two apart. There Gd is trivalent, with its 4f electrons held in the core, so their levels are left out of the gap. Our DFT code has no PAW file of Eu, Gd or Yb with 4f in the core, so VASP calculated these cells. The undoped ones are our DFT code's.", "check_against_measurements": "This method missed its check: for six elements, differences between mean shifts were 0.32 V off, where 0.25 was allowed and predicting no change gives 0.44. That supports a large change's direction, and not its size. The other quantities are unchecked. Measured with Gd alone, in other stacks: about −0.35 V from a cap of unknown dose, though +0.11 V without the gate's silicon overlayer (Caraveo-Frescas et al., Applied Physics Letters, 2012). No measured shift was compared for Zr.", "limits": "There is no silicon channel, gate metal or fixed charge, and the layer was put at the interface by hand. The potentials have no explicit long-range electrostatics. PET-MAD's energies favour large dipoles more than r²SCAN's do, so it probably exaggerates differences between layers. The slab's free faces can set its gap. The melt's height is fixed by an assumed volume for each oxide, which the added thickness mostly repeats.", "note": "This is one small glass. Its step scatters from glass to glass by 0.6 to 1.2 V, depending on the layer, so only the mean of many is a prediction. A state's shares are of its weight inside VASP's PAW spheres, and another division would give other shares.", "zero_of_the_shifts": "The blank only adds HfO₂ to HfO₂, which should shift nothing, yet its vacuum step lies 0.26 ± 0.05 V from that of the stack with no layer, for an unknown cause. So the zero of these shifts is unsure by about that much, and those from the blank were mostly more negative than the measured ones. This layer's mean shift is negative from the blank and positive from the stack with no layer, so the calculation doesn't show which way it moves a threshold.", "threshold_shift_of_all_cells_V": {"mean": -0.244, "standard_error": 0.07, "cells": 128, "mean_from_the_stack_with_no_layer": 0.021}, "r2SCAN": {"vacuum_step_hafnia_less_silica_eV": -3.031, "slab_gap_eV": 3.629, "highest_filled_state_shares": {"O": 0.92, "Si": 0.0, "Hf": 0.0, "Zr": 0.0, "Gd": 0.07}, "lowest_empty_state_shares": {"O": 0.14, "Si": 0.0, "Hf": 0.86, "Zr": 0.0, "Gd": 0.0}, "threshold_shift_V": 1.206, "largest_force_left_eV_per_angstrom": 0.266, "dopants": {"Gd": {"effective_coordination_number": 4.5, "oxygen_bond_angstrom": 2.249, "share_of_its_oxygens_on_Si": 0.55, "share_of_its_oxygens_on_Hf": 0.41}, "Zr": {"effective_coordination_number": 4.22, "oxygen_bond_angstrom": 2.016, "share_of_its_oxygens_on_Si": 0.25, "share_of_its_oxygens_on_Hf": 0.25}}, "Si_O_Si_bridges": 41, "oxygens_on_one_Si": 14, "O_O_bonds": 0}, "structure_from_the_learned_potentials": {"cell_angstrom": [10.5, 10.5, 29.0], "elements": "O Si O O O O O O Si Si O O O Si O O O Si O O Si O O O Si Si O Si Si Si Si O O O O O O Si Si O Si O Si O O O O O Si Si O O O Si O O O Si O O Si O Si O O Si Si O O O O O Hf O O O Hf O O O O O O O O O Hf O Hf O O O O O O O Hf O O O O O Hf O Hf O O O Hf O Hf Hf Hf O O O Hf O Hf Hf O O O Hf Hf O Hf O Hf O O Hf O O O Hf O Hf Hf Hf O Hf O O Zr Gd O O O O O O O Gd Zr O O O O Gd Gd O Gd O Gd", "tags": "110000110001111101010001101100011000100010010101110001001001010101101000212111222211222212122122111221111212222212121111211221222122111112122111111111111111111111111", "positions_angstrom": [[7.296, 4.951, 11.899], [0.671, 1.282, 9.318], [7.84, 9.416, 5.708], [8.157, 5.403, 7.497], [1.144, 0.239, 5.954], [3.814, 4.537, 5.695], [4.987, 7.983, 15.01], [7.876, 2.513, 11.652], [5.002, 1.686, 6.23], [2.759, 5.348, 6.658], [5.724, 2.92, 5.484], [5.45, 3.146, 10.83], [6.846, 1.03, 9.8], [4.451, 10.491, 11.486], [7.675, 7.132, 10.748], [3.162, 6.445, 16.077], [7.448, 3.324, 9.005], [9.251, 6.767, 10.5], [1.737, 1.59, 8.076], [0.739, 8.879, 12.42], [8.158, 5.497, 5.869], [0.932, 2.723, 5.756], [3.029, 6.828, 6.076], [9.294, 5.321, 9.693], [0.771, 7.258, 12.752], [9.995, 9.21, 8.76], [9.853, 8.222, 10.023], [7.99, 3.749, 12.717], [6.322, 9.556, 6.274], [4.019, 7.942, 6.692], [8.679, 4.283, 8.547], [5.466, 5.773, 9.997], [2.266, 6.656, 12.658], [1.177, 5.092, 6.556], [6.14, 9.698, 7.892], [0.122, 8.522, 5.711], [3.137, 9.645, 11.923], [4.744, 5.787, 8.554], [5.435, 4.437, 5.938], [9.903, 0.354, 8.809], [6.45, 6.194, 11.258], [5.652, 0.36, 5.613], [0.051, 3.935, 6.334], [4.23, 1.434, 12.219], [9.838, 3.474, 7.729], [2.801, 3.582, 11.618], [8.956, 8.503, 7.747], [1.33, 0.363, 10.536], [1.602, 10.175, 11.996], [6.904, 2.554, 10.344], [4.578, 7.365, 8.128], [5.369, 8.294, 5.86], [9.338, 4.465, 5.38], [3.902, 7.912, 16.201], [8.583, 6.984, 5.469], [2.973, 9.179, 6.601], [0.166, 2.582, 10.094], [1.333, 9.26, 6.558], [5.412, 1.902, 7.775], [7.292, 3.563, 14.184], [9.041, 8.372, 6.126], [5.7, 9.785, 12.218], [1.845, 1.586, 6.457], [10.216, 6.479, 11.769], [5.596, 4.886, 7.501], [4.262, 3.043, 11.984], [5.698, 0.536, 8.779], [3.397, 1.702, 6.047], [4.52, 0.11, 9.84], [3.217, 5.222, 8.24], [0.969, 8.95, 8.115], [6.674, 5.241, 5.24], [6.494, 7.698, 23.334], [1.6, 0.693, 17.862], [10.45, 5.96, 23.707], [1.448, 5.913, 19.826], [8.131, 9.285, 18.367], [9.376, 2.439, 20.107], [2.392, 9.456, 23.754], [5.197, 9.448, 23.704], [2.71, 4.201, 21.93], [10.491, 4.212, 21.744], [6.575, 9.592, 19.61], [4.153, 0.662, 18.131], [2.392, 5.95, 23.748], [7.966, 0.702, 21.943], [6.492, 0.699, 23.33], [7.638, 9.452, 23.76], [0.35, 4.155, 19.615], [10.497, 0.703, 21.747], [10.491, 9.761, 15.845], [10.442, 2.463, 23.698], [2.716, 0.701, 21.939], [1.373, 0.885, 13.099], [5.247, 7.693, 21.745], [7.969, 7.706, 21.949], [2.808, 9.549, 18.348], [7.012, 7.551, 18.137], [6.588, 2.256, 19.529], [5.24, 4.198, 21.738], [2.386, 2.455, 23.749], [5.345, 0.625, 14.809], [5.312, 0.691, 19.717], [9.559, 7.816, 18.147], [2.915, 2.491, 18.148], [10.499, 7.717, 21.754], [4.33, 7.883, 17.84], [7.963, 4.207, 21.937], [3.83, 5.95, 22.221], [7.633, 2.452, 23.749], [9.081, 5.956, 22.233], [1.242, 4.204, 23.327], [2.859, 5.86, 18.258], [5.246, 0.694, 21.742], [9.37, 9.458, 20.123], [5.195, 5.944, 23.699], [5.56, 7.639, 19.597], [7.738, 2.239, 16.391], [0.35, 7.686, 19.702], [8.235, 5.927, 18.282], [5.191, 2.451, 23.696], [4.104, 6.043, 19.92], [4.063, 9.372, 20.06], [1.248, 7.706, 23.337], [1.243, 0.705, 23.332], [9.546, 4.011, 18.058], [3.832, 9.451, 22.226], [7.638, 5.949, 23.758], [9.076, 2.456, 22.224], [8.054, 10.307, 14.001], [10.448, 9.464, 23.718], [3.827, 2.452, 22.219], [4.099, 2.482, 20.044], [4.252, 4.213, 18.041], [1.694, 7.654, 18.045], [8.184, 2.552, 18.34], [7.003, 4.296, 18.07], [6.488, 4.2, 23.326], [0.196, 0.715, 19.59], [9.085, 9.456, 22.238], [2.717, 7.704, 21.942], [5.555, 4.217, 19.58], [1.401, 2.405, 19.702], [9.408, 5.941, 19.999], [6.22, 9.602, 14.109], [5.396, 2.632, 15.229], [2.892, 9.215, 16.217], [9.572, 3.865, 13.147], [10.35, 2.022, 15.446], [4.609, 3.802, 13.435], [1.715, 4.241, 17.958], [5.546, 6.802, 12.421], [9.184, 0.687, 18.147], [0.195, 7.611, 16.18], [8.888, 0.479, 15.644], [6.618, 5.926, 19.947], [1.374, 9.505, 19.801], [9.044, 5.929, 16.408], [3.22, 2.309, 16.145], [1.677, 0.764, 15.436], [9.156, 3.907, 15.438], [7.501, 9.803, 16.582], [0.819, 2.899, 12.028], [0.252, 6.984, 14.242], [3.993, 6.092, 13.622]]}, "structure_after_r2SCAN": {"cell_angstrom": [10.5, 10.5, 29.0], "elements": "O Si O O O O O O Si Si O O O Si O O O Si O O Si O O O Si Si O Si Si Si Si O O O O O O Si Si O Si O Si O O O O O Si Si O O O Si O O O Si O O Si O Si O O Si Si O O O O O Hf O O O Hf O O O O O O O O O Hf O Hf O O O O O O O Hf O O O O O Hf O Hf O O O Hf O Hf Hf Hf O O O Hf O Hf Hf O O O Hf Hf O Hf O Hf O O Hf O O O Hf O Hf Hf Hf O Hf O O Zr Gd O O O O O O O Gd Zr O O O O Gd Gd O Gd O Gd", "tags": "110000110001111101010001101100011000100010010101110001001001010101101000212111222211222212122122111221111212222212121111211221222122111112122111111111111111111111111", "positions_angstrom": [[7.3, 4.954, 11.797], [0.704, 1.225, 9.302], [7.84, 9.416, 5.708], [8.157, 5.403, 7.497], [1.144, 0.239, 5.954], [3.814, 4.537, 5.695], [5.04, 7.894, 14.866], [7.859, 2.497, 11.617], [5.002, 1.686, 6.23], [2.759, 5.348, 6.658], [5.724, 2.92, 5.484], [5.437, 3.096, 10.74], [6.861, 0.99, 9.773], [4.47, 10.456, 11.415], [7.711, 7.152, 10.669], [3.221, 6.344, 15.924], [7.448, 3.324, 9.005], [9.283, 6.762, 10.449], [1.737, 1.59, 8.076], [0.815, 8.772, 12.41], [8.158, 5.497, 5.869], [0.932, 2.723, 5.756], [3.029, 6.828, 6.076], [9.312, 5.307, 9.675], [0.92, 7.128, 12.592], [9.995, 9.21, 8.76], [9.896, 8.219, 10.019], [8.003, 3.774, 12.614], [6.322, 9.556, 6.274], [4.019, 7.942, 6.692], [8.679, 4.283, 8.547], [5.455, 5.781, 10.004], [2.417, 6.613, 12.304], [1.177, 5.092, 6.556], [6.14, 9.698, 7.892], [0.122, 8.522, 5.711], [3.187, 9.581, 11.877], [4.744, 5.787, 8.554], [5.435, 4.437, 5.938], [9.903, 0.354, 8.809], [6.488, 6.232, 11.196], [5.652, 0.36, 5.613], [0.051, 3.935, 6.334], [4.24, 1.387, 12.179], [9.838, 3.474, 7.729], [2.838, 3.591, 11.622], [8.956, 8.503, 7.747], [1.372, 0.204, 10.422], [1.64, 10.064, 11.889], [6.903, 2.514, 10.299], [4.578, 7.365, 8.128], [5.369, 8.294, 5.86], [9.338, 4.465, 5.38], [3.945, 7.825, 16.024], [8.583, 6.984, 5.469], [2.973, 9.179, 6.601], [0.229, 2.512, 10.114], [1.333, 9.26, 6.558], [5.412, 1.902, 7.775], [7.342, 3.578, 14.092], [9.041, 8.372, 6.126], [5.758, 9.757, 12.072], [1.845, 1.586, 6.457], [10.238, 6.439, 11.712], [5.596, 4.886, 7.501], [4.29, 2.989, 11.909], [5.695, 0.534, 8.752], [3.397, 1.702, 6.047], [4.494, 0.129, 9.787], [3.217, 5.222, 8.24], [0.969, 8.95, 8.115], [6.674, 5.241, 5.24], [6.531, 7.598, 23.055], [1.626, 0.592, 17.662], [10.487, 5.86, 23.428], [1.459, 5.8, 19.574], [8.168, 9.18, 18.091], [9.392, 2.345, 19.845], [2.429, 9.356, 23.475], [5.234, 9.347, 23.424], [2.748, 4.1, 21.651], [10.528, 4.111, 21.465], [6.592, 9.518, 19.303], [4.17, 0.56, 17.886], [2.43, 5.85, 23.469], [8.004, 0.601, 21.664], [6.53, 0.599, 23.051], [7.676, 9.352, 23.481], [0.365, 4.059, 19.35], [10.534, 0.603, 21.468], [10.544, 9.67, 15.602], [10.48, 2.363, 23.419], [2.753, 0.601, 21.66], [1.395, 0.802, 12.95], [5.284, 7.593, 21.466], [8.006, 7.606, 21.67], [2.831, 9.459, 18.138], [7.047, 7.46, 17.915], [6.593, 2.158, 19.242], [5.277, 4.097, 21.458], [2.424, 2.355, 23.47], [5.427, 0.468, 14.666], [5.34, 0.595, 19.452], [9.595, 7.724, 17.929], [2.924, 2.39, 17.93], [10.536, 7.617, 21.475], [4.37, 7.832, 17.649], [8.0, 4.107, 21.658], [3.868, 5.85, 21.942], [7.671, 2.352, 23.47], [9.118, 5.856, 21.954], [1.28, 4.104, 23.048], [2.886, 5.74, 18.028], [5.283, 0.594, 21.463], [9.389, 9.365, 19.867], [5.233, 5.843, 23.42], [5.596, 7.552, 19.345], [7.78, 2.096, 16.176], [0.384, 7.588, 19.453], [8.257, 5.84, 18.037], [5.229, 2.351, 23.417], [4.132, 5.954, 19.671], [4.091, 9.295, 19.822], [1.286, 7.606, 23.058], [1.28, 0.604, 23.053], [9.566, 3.918, 17.798], [3.869, 9.351, 21.947], [7.676, 5.848, 23.479], [9.113, 2.356, 21.945], [8.134, 10.257, 13.744], [10.486, 9.364, 23.439], [3.864, 2.351, 21.94], [4.119, 2.374, 19.793], [4.27, 4.109, 17.816], [1.747, 7.559, 17.857], [8.21, 2.452, 18.093], [7.039, 4.198, 17.824], [6.526, 4.1, 23.046], [0.218, 0.612, 19.329], [9.122, 9.356, 21.959], [2.754, 7.603, 21.663], [5.589, 4.118, 19.316], [1.403, 2.314, 19.46], [9.429, 5.833, 19.752], [6.32, 9.459, 13.927], [5.485, 2.512, 15.097], [2.893, 9.091, 16.024], [9.583, 3.914, 13.017], [10.424, 1.94, 15.197], [4.719, 3.735, 13.336], [1.734, 4.136, 17.719], [5.652, 6.859, 12.4], [9.205, 0.586, 17.906], [0.297, 7.544, 15.944], [8.959, 0.405, 15.377], [6.631, 5.826, 19.686], [1.39, 9.407, 19.567], [9.058, 5.921, 16.201], [3.247, 2.222, 15.958], [1.771, 0.644, 15.185], [9.25, 3.881, 15.27], [7.613, 9.618, 16.277], [0.85, 2.867, 12.041], [0.581, 6.666, 14.104], [4.037, 6.0, 13.471]]}, "run_times": ["melt and quench of 2 cells with the learned potential PET-MAD, 64 runs (165 atoms): 2,067 to 12,737 s each on 4 vCPUs (AMD EPYC, Intel Xeon).", "r²SCAN relaxation in VASP, 128 runs (165 atoms): 1,001 to 4,158 s each on 16 vCPUs (AMD EPYC, Intel Xeon).", "HSE06 single point in VASP, 4 runs (165 atoms): 1,374 to 1,859 s each on 16 vCPUs (AMD EPYC, Intel Xeon)."]}